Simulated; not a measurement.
{"title": "On MgF₂(110), one Mg atom takes 1 en", "sort": "ligand addition", "process": "A model of a step in thermal atomic layer etching. Materials and reagents are varied systematically, so this pair needn't be a known or workable etch.", "surface": "MgF₂(110). The reacting atom is one of the top Mg atoms, chosen for its low coordination. It starts with 5 F as neighbours, of which no F is terminal.", "notation": "Each energy is that of its equation's right side less the left, so it's negative where energy is released. What isn't in square brackets is a gas. en is ethylenediamine.", "series": [{"series": "On fluorides and fluorinated surfaces, a metal atom takes 1 en", "what_changes": "the surface", "here": "MgF₂(110)"}, {"series": "On MgF₂(110), one Mg atom takes 1 of a neutral base", "what_changes": "the ligand", "here": "en"}], "method": {"slab": "The slab was cut from the crystal, at r²SCAN+rVV10's lattice, as a stoichiometric and nonpolar one whose ending the learned potential PET-MAD chose. Both its sides were relaxed in r²SCAN+rVV10 before its lowest atoms were held. For this record DFT relaxed all but the 40 held atoms of the slab's 144 (Mg₄₈F₉₆), in a periodic cell of 13.02 by 13.78 Å at 62° (1.58 nm²) that is 30 Å high.", "dft": "Plane-wave PAW DFT in our DFT code, with a cutoff of 570 eV (around which the plane waves fade out), the Γ point alone, Gaussian smearing of 0.02 eV and a dipole correction. Each gas is one molecule in a box, at the same cutoff. Structures were converged on r²SCAN+rVV10's own forces, to 0.03 eV/Å unless a doubt says otherwise, by our optimiser, in which a learned potential only chooses the next point. Each energy is then a single point with a search for lower electronic states, magnetic ones included. The values in HSE06-D3(BJ), rev-vdW-DF2, RPBE and ωB97M-V are such single points on r²SCAN+rVV10's structures, and not those methods' own minima or saddles. RPBE has no dispersion term, so can put a state that dispersion binds, as it does a large adsorbed molecule, far too high.", "search": "Each changed surface was searched with the potential PET-MAD-S 1.6, learned from r²SCAN without spin, with D3(BJ) added, in 144 to 528 relaxations from random starts, short hot dynamics, ligands placed anew and hops of anions. Only forms in which every ligand is whole and bonded to the reacting atom, and no other metal atom has moved by over 1.6 Å, were counted. Those counts include a deeper search, from new starts and with more moves of anions, for the surface without its Mg atom and 2 F. The vacancy was also searched without the limit on moves. Molecules' shapes and spins were searched with the learned potential OrbMol-v2. DFT relaxed the lowest one or few of each, and its own lowest is given. A lower form may exist.", "crystal": "The bulk crystal is MgF₂ in the space group P4_2/mnm, relaxed in r²SCAN+rVV10, with a 5×5×7 mesh of k-points."}, "known_errors": ["This sort of step hasn't been checked against measurements on surfaces.", "A search with twice the effort and another seed led DFT to a form of one of the changed surfaces over 0.1 eV lower in 11 of 46 repeated cases (by up to 1.33 eV). Those repeats were made without any deeper search. On halides, slabs with 1.5 to 2.1 times the atoms changed 12 cases' energies by 0.076 eV on average (2.1% of their mean size), and by at most 0.22. VASP, on the same structures and where it found the same total moments, changed 26 cases' energies by 0.035 eV on average (1.3% of their mean size), and by at most 0.18. A finer k-mesh changed 24 cases' energies by 0.007 eV on average (0.2% of their mean size), and by at most 0.08.", "With two or more ligands on the atom, one search alone can miss a far lower form. ", "Molecules and crystals passed our check of the changes between like cases, against measured or tabulated enthalpies, which include the vibrations that these energies lack. r²SCAN+rVV10's mean errors, with their shares of the enthalpies' mean size, were 0.17 eV (5%) for 19 sublimations of halides, 0.10 eV (9%) for 13 gaseous dimers and adducts, 0.31 eV (33%) for 9 gas reactions that each exchange two to four F for Cl (half of it from InF₃ alone) and 0.33 eV (35%) for 4 reactions that form gaseous acetylacetonates. In the first two groups its values mostly lie above the enthalpies. On r²SCAN+rVV10's structures the four shares were 4, 8, 50 and 52% in HSE06-D3(BJ); 11, 10, 39 and 46% in rev-vdW-DF2; 43, 42, 41 and 53% in RPBE; 4, 5, 35 and 24% in ωB97M-V.", "Energies are electronic ones, extrapolated to no smearing, with no zero-point, thermal or entropy terms and no spin–orbit coupling. They hold for this slab and coverage, and the slab's size wasn't varied for this case.", "These are differences between minima. No barrier was calculated, nor any decomposition of the ligands, and each gas is the one written molecule, though some would condense or form larger ones."], "values": [{"quantity": "energy to take up the last ligand", "definition": "[the starting surface] + en → [the surface with 1 en on its Mg atom]", "eV": {"r²SCAN+rVV10": -2.66, "HSE06-D3(BJ)": -2.61, "rev-vdW-DF2": -2.42, "RPBE": -1.45, "ωB97M-V": -2.62}, "agreement": "The 4 methods with dispersion agree on the sign, and span 0.24 eV, or 9% of r²SCAN+rVV10's value. RPBE, without dispersion, has the same sign as r²SCAN+rVV10."}, {"quantity": "energy for the atom to leave with its ligands", "definition": "[the surface with 1 en on its Mg atom] → [the surface without its Mg atom and 2 F] + MgF₂(en)", "eV": {"r²SCAN+rVV10": 6.71, "HSE06-D3(BJ)": 6.48, "rev-vdW-DF2": 5.89, "RPBE": 4.17, "ωB97M-V": 6.5}, "agreement": "The 4 methods with dispersion agree on the sign, and span 0.82 eV, or 12% of r²SCAN+rVV10's value. RPBE, without dispersion, has the same sign as r²SCAN+rVV10."}, {"quantity": "energy for the atom to leave as its plain halide", "definition": "[the starting surface] → [the surface without its Mg atom and 2 F] + MgF₂", "eV": {"r²SCAN+rVV10": 6.21, "HSE06-D3(BJ)": 5.95, "rev-vdW-DF2": 5.42, "RPBE": 4.37, "ωB97M-V": 5.95}, "agreement": "The 4 methods with dispersion agree on the sign, and span 0.79 eV, or 13% of r²SCAN+rVV10's value. RPBE, without dispersion, has the same sign as r²SCAN+rVV10."}, {"quantity": "energy of the whole removal from this site", "definition": "[the starting surface] + en → [the surface without its Mg atom and 2 F] + MgF₂(en)", "eV": {"r²SCAN+rVV10": 4.06, "HSE06-D3(BJ)": 3.87, "rev-vdW-DF2": 3.47, "RPBE": 2.71, "ωB97M-V": 3.88}, "agreement": "The 4 methods with dispersion agree on the sign, and span 0.59 eV, or 15% of r²SCAN+rVV10's value. RPBE, without dispersion, has the same sign as r²SCAN+rVV10."}, {"quantity": "energy of the vacancy's healing", "definition": "[the surface without its Mg atom and 2 F] → [the surface without its Mg atom and 2 F, with its other metal atoms free to change sites]", "eV": {"HSE06-D3(BJ)": -0.99, "rev-vdW-DF2": -1.0, "RPBE": -0.99, "ωB97M-V": -1.03}}, {"quantity": "energy of the whole removal from the bulk crystal", "definition": "[one Mg atom's share of the bulk crystal] + en → MgF₂(en)", "eV": {"r²SCAN+rVV10": 2.22, "HSE06-D3(BJ)": 2.15, "rev-vdW-DF2": 1.87, "RPBE": 1.38, "ωB97M-V": 2.11}, "agreement": "The 4 methods with dispersion agree on the sign, and span 0.35 eV, or 16% of r²SCAN+rVV10's value. RPBE, without dispersion, has the same sign as r²SCAN+rVV10."}], "notes": ["The energies of leaving and removal are to the vacancy at the atom's own site. Adding the energy of healing gives them once its neighbours have moved."], "states": {"about": "All of these are r²SCAN+rVV10's, unless a key names another method. An atom's number is its place in the cell, and a bonded neighbour is any atom within about 1.3 times the sum of the covalent radii. A slab's gap and edges are those of the whole thin slab at its k-points, surface states and underside included, so they aren't the material's own. Where a molecule has no bound empty level, its LUMO is a state of its box. The dipole is the whole cell's, and is positive where its positive end is on top. Numbers differ from state to state. Positions are those of the reacting atom, its ligands and their bonded neighbours, or of the atoms around a vacancy, with the vacuum along +z.", "each": [{"state": "the starting surface", "formula": "Mg₄₈F₉₆", "bonded_neighbours_Å": {"Mg47": "F111 1.91, F96 1.96, F128 1.96, F121 1.96, F118 1.96"}, "bonds_that_tie_it_to_the_surface_Å": {"Mg47": [1.91, 1.96, 1.96, 1.96, 1.96]}, "bader_charges_e": {"Mg47": 1.8}, "gap_eV": {"r²SCAN+rVV10": 6.8, "HSE06-D3(BJ)": 8.13}, "band_edges_from_the_vacuum_eV": {"r²SCAN+rVV10": {"highest_filled": -9.19, "lowest_empty": -2.39}, "HSE06-D3(BJ)": {"highest_filled": -10.33, "lowest_empty": -2.2}}, "dipole_e_Å": 0.01, "positions_Å": "Mg47 3.25 3.04 13.72; F96 2.03 4.55 13.90; F111 3.25 3.04 11.81; F118 4.48 1.52 13.90; F121 4.49 4.55 13.90; F128 2.03 1.52 13.91"}, {"state": "the surface with 1 en on its Mg atom", "formula": "Mg₄₈C₂H₈N₂F₉₆", "other_starts_relaxed_by_dft_lie_higher_by_eV": [0.0, 0.03], "bonded_neighbours_Å": {"Mg47": "F118 1.97, F111 1.98, F128 1.99, F121 2.01, F96 2.02, N148 2.16"}, "bonds_that_tie_it_to_the_surface_Å": {"Mg47": [1.97, 1.98, 1.99, 2.01, 2.02]}, "ligands'_bonds_to_metal_atoms_Å": ["en: N145–Mg46 2.16, N148–Mg47 2.16"], "rise_from_its_starting_place_Å": 0.1, "bader_charges_e": {"Mg47": 1.78, "N145": -1.15, "N148": -1.15, "sum over the ligands": 0.07}, "gap_eV": {"r²SCAN+rVV10": 6.02, "HSE06-D3(BJ)": 6.98}, "band_edges_from_the_vacuum_eV": {"r²SCAN+rVV10": {"highest_filled": -7.49, "lowest_empty": -1.47}, "HSE06-D3(BJ)": {"highest_filled": -8.27, "lowest_empty": -1.3}}, "dipole_e_Å": 0.86, "positions_Å": "Mg46 3.26 0.01 13.82; Mg47 3.25 3.03 13.82; F96 2.00 4.62 13.81; F111 3.25 3.07 11.84; F118 4.52 1.53 13.74; F121 4.50 4.61 13.86; F128 1.99 1.50 13.73; N145 3.52 -0.08 15.96; C146 2.94 0.82 16.98; C147 3.56 2.21 16.98; N148 2.98 3.11 15.96; H149 4.54 -0.09 16.05; H150 3.22 -1.02 16.19; H151 1.86 0.89 16.80; H152 3.08 0.40 17.98; H153 3.42 2.63 17.98; H154 4.64 2.15 16.80; H155 3.28 4.05 16.20; H156 1.96 3.12 16.05"}, {"state": "en", "formula": "C₂H₈N₂", "other_starts_relaxed_by_dft_lie_higher_by_eV": [0.15]}, {"state": "the surface without its Mg atom and 2 F", "formula": "Mg₄₇F₉₄", "other_starts_relaxed_by_dft_lie_higher_by_eV": [0.09, 0.3], "bonded_neighbours_Å": {"F109": "Mg31 1.88, Mg29 1.89", "F94": "Mg47 1.87, Mg22 1.88", "F116": "Mg46 1.85, Mg34 1.88", "F125": "Mg20 1.86, Mg46 1.88", "Mg47": "F94 1.87, F131 1.89, F112 1.94, F97 2.03, F121 2.07", "Mg36": "F130 1.87, F131 1.88, F117 1.92, F119 2.04, F118 2.06", "Mg22": "F94 1.88, F127 1.89, F96 1.94, F126 1.98, F95 2.09", "Mg20": "F125 1.86, F133 1.90, F124 1.94, F126 1.99, F93 2.02"}, "gap_eV": {"r²SCAN+rVV10": 6.23, "HSE06-D3(BJ)": 7.53}, "dipole_e_Å": 0.28, "positions_Å": "Mg20 -0.02 1.34 13.72; Mg22 0.05 4.73 13.71; Mg36 6.48 4.38 13.76; Mg47 3.29 5.99 13.79; F94 1.91 4.73 13.98; F109 3.29 3.06 11.81; F116 4.62 1.34 13.96; F125 1.82 1.34 13.99"}, {"state": "MgF₂(en)", "formula": "MgC₂H₈N₂F₂", "bonded_neighbours_Å": {"Mg1": "F3 1.79, F2 1.80, N7 2.17, N4 2.18"}, "bader_charges_e": {"Mg1": 1.75, "F2": -0.91, "F3": -0.91, "N4": -1.14, "N7": -1.13}, "homo_lumo_gap_eV": {"r²SCAN+rVV10": 6.21, "HSE06-D3(BJ)": 6.95}, "positions_Å": "Mg1 7.82 9.88 8.44; F2 6.27 8.96 8.44; F3 8.55 11.51 8.40; N4 8.80 8.50 7.07; C5 9.69 7.63 7.87; C6 9.07 7.39 9.24; N7 8.86 8.68 9.93; H8 9.28 8.85 6.26; H9 7.99 7.98 6.76; H10 9.89 6.67 7.39; H11 10.64 8.15 7.99; H12 9.70 6.70 9.81; H13 8.08 6.93 9.12; H14 8.28 8.55 10.75; H15 9.74 9.07 10.24"}, {"state": "MgF₂", "formula": "MgF₂", "bonded_neighbours_Å": {"Mg1": "F3 1.74, F2 1.74"}, "bader_charges_e": {"Mg1": 1.78, "F3": -0.89}}, {"state": "the surface without its Mg atom and 2 F, with its other metal atoms free to change sites", "formula": "Mg₄₇F₉₄", "bonded_neighbours_Å": {"Mg22": "F95 1.91, F110 1.92, F120 1.97, F117 1.98, F127 1.99", "F110": "Mg22 1.92, Mg29 1.98, Mg31 1.99", "F117": "Mg46 1.95, Mg22 1.98, Mg34 2.05", "F95": "Mg22 1.91, Mg47 1.91", "F127": "Mg46 1.99, Mg22 1.99, Mg20 2.01", "F120": "Mg22 1.97, Mg47 1.97, Mg36 1.98", "Mg20": "F94 1.87, F133 1.90, F126 1.96, F93 2.01, F127 2.01", "Mg24": "F97 1.87, F128 1.90, F100 1.96, F99 2.01, F98 2.01"}, "gap_eV": {"r²SCAN+rVV10": 6.66, "HSE06-D3(BJ)": 7.96}, "dipole_e_Å": 0.46}]}, "run_times": ["r²SCAN+rVV10 relaxation in our DFT code, with the learned potential PET-MAD choosing the steps, 8 runs (141 to 156 atoms): 34 to 254 s each on 16 vCPUs (AMD EPYC, Intel Xeon).", "r²SCAN+rVV10 single point in our DFT code, with a search for lower electronic states, 8 runs (141 to 156 atoms): 56 to 127 s each on 16 vCPUs (AMD EPYC, Intel Xeon).", "search for low forms with the learned potential PET-MAD and D3(BJ), 5 runs (141 to 156 atoms): 2,105 to 3,923 s each on 16 vCPUs (AMD EPYC, Intel Xeon).", "search for low forms with the learned potential PET-MAD and D3(BJ) (144 atoms): 3,133 s on 32 vCPUs (AMD EPYC).", "rev-vdW-DF2 single point in our DFT code, with a search for lower electronic states, 4 runs (141 to 156 atoms): 37 to 171 s each on 16 vCPUs (AMD EPYC, Intel Xeon).", "RPBE single point in our DFT code, with a search for lower electronic states, 4 runs (141 to 156 atoms): 31 to 80 s each on 16 vCPUs (AMD EPYC, Intel Xeon).", "HSE06-D3(BJ) single point in our DFT code, with a search for lower electronic states (144 atoms): 17 s on one H100.", "ωB97M-V single point in our DFT code, with a search for lower electronic states, 3 runs (141 to 144 atoms): 32 to 34 s each on one H200.", "HSE06-D3(BJ) single point in our DFT code, with a search for lower electronic states (156 atoms): 731 s on 16 vCPUs (Intel Xeon).", "ωB97M-V single point in our DFT code, with a search for lower electronic states (156 atoms): 3,345 s on 16 vCPUs (Intel Xeon).", "search for a molecule's low forms with the learned potential OrbMol-v2, 3 runs (3 to 15 atoms): 19 to 44 s each on 8 vCPUs (AMD EPYC).", "r²SCAN+rVV10 relaxation of a molecule in our DFT code, with the learned potential OrbMol-v2 choosing the steps, 4 runs (3 to 15 atoms): 17 to 93 s each on 16 vCPUs (AMD EPYC, Intel Xeon).", "r²SCAN+rVV10 single point of a molecule in our DFT code, with a search for lower electronic states, 4 runs (3 to 15 atoms): 31 to 62 s each on 8 vCPUs (AMD EPYC).", "rev-vdW-DF2 single point of a molecule in our DFT code, with a search for lower electronic states, 3 runs (3 to 15 atoms): 17 to 54 s each on 8 vCPUs (AMD EPYC).", "RPBE single point of a molecule in our DFT code, with a search for lower electronic states, 3 runs (3 to 15 atoms): 12 to 26 s each on 8 vCPUs (AMD EPYC).", "HSE06-D3(BJ) single point of a molecule in our DFT code, with a search for lower electronic states, 2 runs (3 to 12 atoms): 21 to 32 s each on 8 vCPUs (AMD EPYC).", "ωB97M-V single point of a molecule in our DFT code, with a search for lower electronic states, 2 runs (3 to 12 atoms): 62 to 86 s each on 8 vCPUs (AMD EPYC).", "HSE06-D3(BJ) single point in our DFT code, with a search for lower electronic states, 2 runs (141 atoms): 14 to 17 s each on one H200.", "HSE06-D3(BJ) single point of a molecule in our DFT code, with a search for lower electronic states (15 atoms): 11 s on one H100.", "ωB97M-V single point of a molecule in our DFT code, with a search for lower electronic states (15 atoms): 17 s on one H100.", "r²SCAN+rVV10 single point of the bulk crystal in our DFT code, with a search for lower electronic states (6 atoms): 4 s on 16 vCPUs (AMD EPYC).", "rev-vdW-DF2 single point of the bulk crystal in our DFT code, with a search for lower electronic states (6 atoms): 4 s on 16 vCPUs (AMD EPYC).", "RPBE single point of the bulk crystal in our DFT code, with a search for lower electronic states (6 atoms): 3 s on 16 vCPUs (AMD EPYC).", "HSE06-D3(BJ) single point of the bulk crystal in our DFT code, with a search for lower electronic states (6 atoms): 53 s on 16 vCPUs (AMD EPYC).", "ωB97M-V single point of the bulk crystal in our DFT code, with a search for lower electronic states (6 atoms): 18 s on one H200."]}